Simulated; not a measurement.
{"material": "amorphous Al₂Be₂O₅ on 4H-SiC", "family": "amorphous insulators on GaN and silicon carbide", "design": {"channel": "4H-SiC", "host": "Al", "guest": "Be", "share": 0.5, "nitrogen": 0}, "what": "one periodic stack of amorphous Al₂Be₂O₅ and 4H-SiC(0001), with two interfaces", "formula": "Al28Be28C120H24O82Si120", "method": "Quenched from the melt with the learned potential PET-MAD, and partly relaxed in r²SCAN with the channel's inner planes held. The barriers use this stack's line-up, HSE06 edges for the channel, and dielectric-dependent PBE0 edges for the vibrating glass. The channel is two mirrored halves, whose backs are capped with hydrogen and face each other across a gap.", "check_against_measurements": {"summary": "Barriers for holes were compared with 18 photoemission values from three groups, mostly of simple oxides on GaN. A change of insulator within one group's values was 0.63 eV off, against 1.03 eV for predicting no change, but among the metal oxides alone it was hardly better than predicting no change. Barriers for electrons failed the same check (1.6 eV off, no better than no change), and oxynitrides, the interface's own dipole and the other properties are unchecked.", "properties": {"barrier for holes": {"bar": "missed, with an error in a change of 0.63 eV, where 0.5 was allowed and predicting no change gives 1.03", "least_change_taken_as_resolved": "0.65 eV"}}, "failed": {"barrier for electrons": "an error in a change of 1.63 eV, against a bar of 0.50 and 1.60 for predicting no change"}}, "known_limit": "Against 12 measured cases on GaN and SiC, ten of this method's conduction edges were within about 0.8 eV, as often high as low. MgO's was about 3 eV too low, and that of an oxide of Al and Ti 1.5 eV too high. So a change in the barrier for electrons between insulators was no better than predicting none.", "caveats": ["By our own rule, a cell is partly crystallised if its cations' strongest Bragg peak is over half a perfect crystal's. Glassy ones have 0.15 to 0.4 of it, and some lie between.", "The hybrid's gaps of these glasses can miss those of real films by about 2 eV either way. Silica's is 9.9 eV against a measured 8.9 (Afanas'ev and Stesmans, 2000), and MgO's barriers on GaN are 2.3 eV for holes and 0.1 for electrons, against a measured 1.2 and 2.8 (Supardan and colleagues, 2019)."], "against_photoemission": "This very pair wasn't compared. In the check's Al₂O₃ on 4H-SiC, the insulator's conduction edge over the channel's valence edge is 0.82 eV below one group's measured value, and the barrier for holes is 0.71 eV above one group's measured value. In the check's Al₂Hf₂O₇ on 4H-SiC, the insulator's conduction edge over the channel's valence edge is 0.24 eV below one group's measured value, and the barrier for holes is 1.01 eV above one group's measured value. This design may miss by another amount.", "quench_ps": 13.8, "partly_crystallised": false, "strongest_bragg_peak_of_the_cations": 0.22, "barriers_ev": {"electrons": 1.168, "holes": 3.362}, "r2scan_gap_at_one_k_point_ev": 2.101, "largest_force_left_ev_angstrom": 0.404, "structure_from_learned_potential": {"lattice_angstrom": [[9.228, 5.328, 0.0], [-9.228, 5.328, 0.0], [0.0, 0.0, 45.108]], "sites_fractional": [["Si", 0.0051, 0.5056, 0.6073], ["Si", 0.1728, 0.838, 0.6065], ["Si", 0.9986, 0.9997, 0.6099], ["Si", 0.1674, 0.3384, 0.6095], ["Si", 0.3333, 0.67, 0.6065], ["Si", 0.339, 0.1727, 0.6073], ["Si", 0.5028, 0.5023, 0.6064], ["Si", 0.6607, 0.8288, 0.6077], ["Si", 0.5083, 0.0083, 0.606], ["Si", 0.6716, 0.3375, 0.6063], ["Si", 0.8363, 0.6671, 0.6071], ["Si", 0.8377, 0.1768, 0.6081], ["C", 0.1687, 0.6707, 0.5929], ["C", 0.3376, 0.0059, 0.5934], ["C", 0.1678, 0.1698, 0.596], ["C", 0.3345, 0.5024, 0.5941], ["C", 0.4991, 0.8364, 0.5931], ["C", 0.5027, 0.3368, 0.5933], ["C", 0.6692, 0.6674, 0.593], ["C", 0.8322, 0.0022, 0.596], ["C", 0.6721, 0.1712, 0.5923], ["C", 0.8384, 0.5029, 0.593], ["C", 0.0038, 0.8369, 0.5944], ["C", 0.0048, 0.3382, 0.5936], ["Si", 0.1667, 0.6671, 0.5513], ["Si", 0.3339, 0.0011, 0.5515], ["Si", 0.1665, 0.1672, 0.5527], ["Si", 0.333, 0.5, 0.5518], ["Si", 0.4998, 0.8338, 0.5515], ["Si", 0.5003, 0.3339, 0.5514], ["Si", 0.6671, 0.6666, 0.5515], ["Si", 0.833, 0.0004, 0.5527], ["Si", 0.668, 0.1673, 0.5512], ["Si", 0.8344, 0.5004, 0.5515], ["Si", 0.0005, 0.8341, 0.5521], ["Si", 0.0008, 0.334, 0.5518], ["C", 0.1667, 0.5, 0.5379], ["C", 0.3333, 0.8333, 0.5379], ["C", 0.1667, 1.0, 0.5379], ["C", 0.3333, 0.3333, 0.5379], ["C", 0.5, 0.6667, 0.5379], ["C", 0.5, 0.1667, 0.5379], ["C", 0.6667, 0.5, 0.5379], ["C", 0.8333, 0.8333, 0.5379], ["C", 0.6667, 1.0, 0.5379], ["C", 0.8333, 0.3333, 0.5379], ["C", 0.0, 0.6667, 0.5379], ["C", 0.0, 0.1667, 0.5379], ["Si", 0.1667, 0.5, 0.4959], ["Si", 0.3333, 0.8333, 0.4959], ["Si", 0.1667, 1.0, 0.4959], ["Si", 0.3333, 0.3333, 0.4959], ["Si", 0.5, 0.6667, 0.4959], ["Si", 0.5, 0.1667, 0.4959], ["Si", 0.6667, 0.5, 0.4959], ["Si", 0.8333, 0.8333, 0.4959], ["Si", 0.6667, 1.0, 0.4959], ["Si", 0.8333, 0.3333, 0.4959], ["Si", 0.0, 0.6667, 0.4959], ["Si", 0.0, 0.1667, 0.4959], ["C", 0.1667, 0.6667, 0.4819], ["C", 0.3333, 0.0, 0.4819], ["C", 0.1667, 0.1667, 0.4819], ["C", 0.3333, 0.5, 0.4819], ["C", 0.5, 0.8333, 0.4819], ["C", 0.5, 0.3333, 0.4819], ["C", 0.6667, 0.6667, 0.4819], ["C", 0.8333, 0.0, 0.4819], ["C", 0.6667, 0.1667, 0.4819], ["C", 0.8333, 0.5, 0.4819], ["C", 0.0, 0.8333, 0.4819], ["C", 0.0, 0.3333, 0.4819], ["Si", 0.1667, 0.6667, 0.4401], ["Si", 0.3333, 0.0, 0.4401], ["Si", 0.1667, 0.1667, 0.4401], ["Si", 0.3333, 0.5, 0.4401], ["Si", 0.5, 0.8333, 0.4401], ["Si", 0.5, 0.3333, 0.4401], ["Si", 0.6667, 0.6667, 0.4401], ["Si", 0.8333, 0.0, 0.4401], ["Si", 0.6667, 0.1667, 0.4401], ["Si", 0.8333, 0.5, 0.4401], ["Si", 0.0, 0.8333, 0.4401], ["Si", 0.0, 0.3333, 0.4401], ["C", 1.0, 0.5, 0.4262], ["C", 0.1667, 0.8333, 0.4262], ["C", 0.0, 0.0, 0.4262], ["C", 0.1667, 0.3333, 0.4262], ["C", 0.3333, 0.6667, 0.4262], ["C", 0.3333, 0.1667, 0.4262], ["C", 0.5, 0.5, 0.4262], ["C", 0.6667, 0.8333, 0.4262], ["C", 0.5, 1.0, 0.4262], ["C", 0.6667, 0.3333, 0.4262], ["C", 0.8333, 0.6667, 0.4262], ["C", 0.8333, 0.1667, 0.4262], ["Si", 1.0, 0.5, 0.3843], ["Si", 0.1667, 0.8333, 0.3843], ["Si", 0.0, 0.0, 0.3843], ["Si", 0.1667, 0.3333, 0.3843], ["Si", 0.3333, 0.6667, 0.3843], ["Si", 0.3333, 0.1667, 0.3843], ["Si", 0.5, 0.5, 0.3843], ["Si", 0.6667, 0.8333, 0.3843], ["Si", 0.5, 1.0, 0.3843], ["Si", 0.6667, 0.3333, 0.3843], ["Si", 0.8333, 0.6667, 0.3843], ["Si", 0.8333, 0.1667, 0.3843], ["C", 0.1667, 0.6667, 0.3703], ["C", 0.3333, 0.0, 0.3703], ["C", 0.1667, 0.1667, 0.3703], ["C", 0.3333, 0.5, 0.3703], ["C", 0.5, 0.8333, 0.3703], ["C", 0.5, 0.3333, 0.3703], ["C", 0.6667, 0.6667, 0.3703], ["C", 0.8333, 0.0, 0.3703], ["C", 0.6667, 0.1667, 0.3703], ["C", 0.8333, 0.5, 0.3703], ["C", 0.0, 0.8333, 0.3703], ["C", 0.0, 0.3333, 0.3703], ["H", 0.1667, 0.6667, 0.3465], ["H", 0.3333, 0.0, 0.3465], ["H", 0.1667, 0.1667, 0.3465], ["H", 0.3333, 0.5, 0.3465], ["H", 0.5, 0.8333, 0.3465], ["H", 0.5, 0.3333, 0.3465], ["H", 0.6667, 0.6667, 0.3465], ["H", 0.8333, 0.0, 0.3465], ["H", 0.6667, 0.1667, 0.3465], ["H", 0.8333, 0.5, 0.3465], ["H", 0.0, 0.8333, 0.3465], ["H", 0.0, 0.3333, 0.3465], ["Si", 0.0034, 0.5011, 0.9997], ["Si", 0.1643, 0.8249, 0.9973], ["Si", 0.0028, 0.0005, 0.0017], ["Si", 0.1681, 0.3315, 0.9991], ["Si", 0.3337, 0.6677, 0.0012], ["Si", 0.3387, 0.1688, 0.9991], ["Si", 0.5009, 0.5017, 0.0006], ["Si", 0.6726, 0.8416, 0.0011], ["Si", 0.5028, 0.0015, 0.9988], ["Si", 0.6631, 0.3323, 0.9991], ["Si", 0.8297, 0.6709, 0.9988], ["Si", 0.8351, 0.1716, 0.9986], ["C", 0.1663, 0.6652, 0.0149], ["C", 0.3328, 0.9981, 0.0117], ["C", 0.1709, 0.1664, 0.0137], ["C", 0.3327, 0.499, 0.0136], ["C", 0.5028, 0.8357, 0.0138], ["C", 0.4998, 0.3337, 0.0144], ["C", 0.6668, 0.6708, 0.0145], ["C", 0.8387, 0.0072, 0.0144], ["C", 0.6683, 0.1684, 0.0136], ["C", 0.8332, 0.5022, 0.0115], ["C", 0.0, 0.8315, 0.0131], ["C", 0.0016, 0.3339, 0.0132], ["Si", 0.1662, 0.6664, 0.056], ["Si", 0.333, 0.9995, 0.0548], ["Si", 0.1679, 0.1668, 0.0558], ["Si", 0.3328, 0.4995, 0.0556], ["Si", 0.5006, 0.8339, 0.0557], ["Si", 0.4996, 0.3328, 0.0558], ["Si", 0.6668, 0.6675, 0.056], ["Si", 0.8343, 0.0018, 0.0561], ["Si", 0.667, 0.167, 0.0554], ["Si", 0.8333, 0.5007, 0.0549], ["Si", 0.0, 0.8324, 0.0554], ["Si", 0.0002, 0.3333, 0.0554], ["C", 0.1667, 0.5, 0.0697], ["C", 0.3333, 0.8333, 0.0697], ["C", 0.1667, 1.0, 0.0697], ["C", 0.3333, 0.3333, 0.0697], ["C", 0.5, 0.6667, 0.0697], ["C", 0.5, 0.1667, 0.0697], ["C", 0.6667, 0.5, 0.0697], ["C", 0.8333, 0.8333, 0.0697], ["C", 0.6667, 1.0, 0.0697], ["C", 0.8333, 0.3333, 0.0697], ["C", 0.0, 0.6667, 0.0697], ["C", 0.0, 0.1667, 0.0697], ["Si", 0.1667, 0.5, 0.1116], ["Si", 0.3333, 0.8333, 0.1116], ["Si", 0.1667, 1.0, 0.1116], ["Si", 0.3333, 0.3333, 0.1116], ["Si", 0.5, 0.6667, 0.1116], ["Si", 0.5, 0.1667, 0.1116], ["Si", 0.6667, 0.5, 0.1116], ["Si", 0.8333, 0.8333, 0.1116], ["Si", 0.6667, 1.0, 0.1116], ["Si", 0.8333, 0.3333, 0.1116], ["Si", 0.0, 0.6667, 0.1116], ["Si", 0.0, 0.1667, 0.1116], ["C", 0.1667, 0.6667, 0.1256], ["C", 0.3333, 0.0, 0.1256], ["C", 0.1667, 0.1667, 0.1256], ["C", 0.3333, 0.5, 0.1256], ["C", 0.5, 0.8333, 0.1256], ["C", 0.5, 0.3333, 0.1256], ["C", 0.6667, 0.6667, 0.1256], ["C", 0.8333, 0.0, 0.1256], ["C", 0.6667, 0.1667, 0.1256], ["C", 0.8333, 0.5, 0.1256], ["C", 0.0, 0.8333, 0.1256], ["C", 0.0, 0.3333, 0.1256], ["Si", 0.1667, 0.6667, 0.1675], ["Si", 0.3333, 0.0, 0.1675], ["Si", 0.1667, 0.1667, 0.1675], ["Si", 0.3333, 0.5, 0.1675], ["Si", 0.5, 0.8333, 0.1675], ["Si", 0.5, 0.3333, 0.1675], ["Si", 0.6667, 0.6667, 0.1675], ["Si", 0.8333, 0.0, 0.1675], ["Si", 0.6667, 0.1667, 0.1675], ["Si", 0.8333, 0.5, 0.1675], ["Si", 0.0, 0.8333, 0.1675], ["Si", 0.0, 0.3333, 0.1675], ["C", 1.0, 0.5, 0.1813], ["C", 0.1667, 0.8333, 0.1813], ["C", 0.0, 0.0, 0.1813], ["C", 0.1667, 0.3333, 0.1813], ["C", 0.3333, 0.6667, 0.1813], ["C", 0.3333, 0.1667, 0.1813], ["C", 0.5, 0.5, 0.1813], ["C", 0.6667, 0.8333, 0.1813], ["C", 0.5, 1.0, 0.1813], ["C", 0.6667, 0.3333, 0.1813], ["C", 0.8333, 0.6667, 0.1813], ["C", 0.8333, 0.1667, 0.1813], ["Si", 1.0, 0.5, 0.2233], ["Si", 0.1667, 0.8333, 0.2233], ["Si", 0.0, 0.0, 0.2233], ["Si", 0.1667, 0.3333, 0.2233], ["Si", 0.3333, 0.6667, 0.2233], ["Si", 0.3333, 0.1667, 0.2233], ["Si", 0.5, 0.5, 0.2233], ["Si", 0.6667, 0.8333, 0.2233], ["Si", 0.5, 1.0, 0.2233], ["Si", 0.6667, 0.3333, 0.2233], ["Si", 0.8333, 0.6667, 0.2233], ["Si", 0.8333, 0.1667, 0.2233], ["C", 0.1667, 0.6667, 0.2373], ["C", 0.3333, 0.0, 0.2373], ["C", 0.1667, 0.1667, 0.2373], ["C", 0.3333, 0.5, 0.2373], ["C", 0.5, 0.8333, 0.2373], ["C", 0.5, 0.3333, 0.2373], ["C", 0.6667, 0.6667, 0.2373], ["C", 0.8333, 0.0, 0.2373], ["C", 0.6667, 0.1667, 0.2373], ["C", 0.8333, 0.5, 0.2373], ["C", 0.0, 0.8333, 0.2373], ["C", 0.0, 0.3333, 0.2373], ["H", 0.1667, 0.6667, 0.261], ["H", 0.3333, 0.0, 0.261], ["H", 0.1667, 0.1667, 0.261], ["H", 0.3333, 0.5, 0.261], ["H", 0.5, 0.8333, 0.261], ["H", 0.5, 0.3333, 0.261], ["H", 0.6667, 0.6667, 0.261], ["H", 0.8333, 0.0, 0.261], ["H", 0.6667, 0.1667, 0.261], ["H", 0.8333, 0.5, 0.261], ["H", 0.0, 0.8333, 0.261], ["H", 0.0, 0.3333, 0.261], ["O", 0.3205, 0.2054, 0.6986], ["Be", 0.4872, 0.7446, 0.8561], ["O", 0.0009, 0.8546, 0.8699], ["Be", 0.7915, 0.5898, 0.8], ["Be", 0.0099, 0.3976, 0.7251], ["Be", 0.8462, 0.8608, 0.9519], ["O", 0.9293, 0.6998, 0.8209], ["O", 0.3182, 0.6697, 0.9658], ["Al", 0.4801, 0.8905, 0.7654], ["O", 0.5396, 0.6569, 0.8283], ["O", 0.8688, 0.5675, 0.7007], ["Be", 0.6923, 0.2464, 0.9006], ["O", 0.0567, 0.5262, 0.8642], ["O", 0.8032, 0.6971, 0.7768], ["O", 0.159, 0.6616, 0.804], ["Be", 0.2545, 0.9784, 0.7725], ["Be", 0.5345, 0.7767, 0.8125], ["Be", 0.3706, 0.7039, 0.9337], ["O", 0.5588, 0.2577, 0.735], ["O", 0.6124, 0.5871, 0.9136], ["O", 0.5119, 0.5051, 0.965], ["O", 0.3288, 0.6353, 0.8657], ["O", 0.6867, 0.2212, 0.691], ["O", 0.7751, 0.2593, 0.8639], ["Be", 0.2905, 0.2814, 0.8604], ["Al", 0.1869, 0.3114, 0.7585], ["O", 0.4615, 0.3848, 0.8609], ["Be", 0.9961, 0.355, 0.659], ["O", 0.2796, 0.0793, 0.7471], ["Al", 0.5457, 0.1082, 0.7147], ["Be", 0.9093, 0.3985, 0.8793], ["Al", 0.7513, 0.5889, 0.6756], ["O", 0.9909, 0.9896, 0.6458], ["O", 0.93, 0.0927, 0.8757], ["Be", 0.9272, 0.826, 0.795], ["O", 0.0045, 0.9966, 0.9644], ["O", 0.0746, 0.7035, 0.7481], ["Be", 0.1608, 0.6521, 0.9497], ["O", 0.6854, 0.0896, 0.9072], ["O", 0.4948, 0.7703, 0.693], ["O", 0.2221, 0.6307, 0.9179], ["O", 0.0454, 0.8973, 0.7016], ["O", 0.5642, 0.975, 0.7328], ["O", 0.0743, 0.1573, 0.7331], ["O", 0.2041, 0.8406, 0.6433], ["O", 0.7292, 0.5804, 0.8632], ["O", 0.541, 0.1598, 0.827], ["O", 0.1224, 0.1164, 0.9108], ["O", 0.2035, 0.3448, 0.8732], ["Al", 0.1644, 0.6242, 0.765], ["Al", 0.6446, 0.7644, 0.9048], ["O", 0.5178, 0.0325, 0.6424], ["O", 0.7471, 0.7442, 0.6872], ["Al", 0.4286, 0.3456, 0.6729], ["O", 0.3842, 0.9784, 0.6958], ["O", 0.0171, 0.4969, 0.9627], ["Al", 0.1688, 0.0709, 0.7178], ["O", 0.1273, 0.4446, 0.7522], ["Be", 0.0702, 0.2294, 0.8918], ["Al", 0.184, 0.4982, 0.8892], ["Be", 0.1022, 0.7768, 0.8119], ["O", 0.3557, 0.1727, 0.6448], ["O", 0.7076, 0.8777, 0.965], ["Al", 0.6637, 0.8165, 0.7119], ["Be", 0.4421, 0.5078, 0.7247], ["Al", 0.4714, 0.6533, 0.6625], ["Al", 0.3543, 0.008, 0.6586], ["O", 0.4898, 0.496, 0.6435], ["O", 0.1841, 0.7034, 0.6925], ["O", 0.6215, 0.7914, 0.6421], ["O", 0.3635, 0.3715, 0.7444], ["Al", 0.8823, 0.0629, 0.7347], ["Al", 0.596, 0.4451, 0.8905], ["Be", 0.1543, 0.949, 0.8558], ["Al", 0.9042, 0.9129, 0.6787], ["O", 0.0389, 0.3392, 0.9095], ["O", 0.8054, 0.6918, 0.9624], ["Al", 0.97, 0.9712, 0.8935], ["O", 0.119, 0.9223, 0.7939], ["O", 0.3389, 0.7364, 0.7476], ["Be", 0.709, 0.7239, 0.7557], ["Al", 0.164, 0.1544, 0.9481], ["O", 0.6431, 0.4562, 0.8081], ["Al", 0.7868, 0.015, 0.797], ["O", 0.3814, 0.9584, 0.7847], ["O", 0.674, 0.333, 0.6418], ["O", 0.8449, 0.2183, 0.6441], ["O", 0.1513, 0.3447, 0.6463], ["O", 0.7861, 0.8811, 0.7445], ["Be", 0.4027, 0.2459, 0.7354], ["Al", 0.5796, 0.5229, 0.8368], ["Be", 0.1981, 0.4009, 0.68], ["O", 0.1619, 0.3053, 0.9632], ["Be", 0.6287, 0.3038, 0.8079], ["O", 0.827, 0.8668, 0.9173], ["Be", 0.885, 0.7053, 0.8548], ["O", 0.2038, 0.109, 0.8455], ["Al", 0.1073, 0.0821, 0.8113], ["O", 0.609, 0.8697, 0.7857], ["O", 0.3214, 0.6617, 0.6438], ["O", 0.6413, 0.8497, 0.8715], ["O", 0.8395, 0.6598, 0.6426], ["O", 0.5265, 0.8036, 0.9242], ["O", 0.1506, 0.7882, 0.9623], ["Be", 0.7244, 0.2048, 0.8304], ["Al", 0.2095, 0.6663, 0.8435], ["Be", 0.6487, 0.5854, 0.9478], ["O", 0.7413, 0.0669, 0.8299], ["O", 0.054, 0.3786, 0.6931], ["O", 0.8447, 0.1406, 0.7665], ["O", 0.4451, 0.8304, 0.8301], ["O", 0.6425, 0.3235, 0.9635], ["O", 0.8312, 0.181, 0.9612], ["Al", 0.3638, 0.8042, 0.7093], ["O", 0.34, 0.1782, 0.9608], ["Al", 0.4138, 0.9761, 0.8238], ["O", 0.5745, 0.6478, 0.7349], ["Be", 0.5106, 0.2554, 0.9433], ["Be", 0.1748, 0.6699, 0.6578], ["Al", 0.9265, 0.3449, 0.9377], ["Be", 0.6979, 0.2154, 0.6571], ["Be", 0.8222, 0.2776, 0.7686], ["O", 0.9159, 0.9626, 0.8056], ["O", 0.5171, 0.006, 0.9629], ["O", 0.8259, 0.0058, 0.6975], ["Al", 0.7518, 0.0601, 0.871], ["Al", 0.6398, 0.9846, 0.9411], ["O", 0.0324, 0.5171, 0.644], ["O", 0.3648, 0.4797, 0.6896], ["O", 0.8349, 0.3913, 0.9105], ["O", 0.2273, 0.8635, 0.8415], ["Al", 0.0392, 0.7182, 0.7114], ["O", 0.556, 0.2826, 0.9089], ["O", 0.8578, 0.3625, 0.7379], ["O", 0.1668, 0.2407, 0.7933], ["O", 0.7652, 0.2985, 0.7983], ["Al", 0.7271, 0.381, 0.7135], ["O", 0.6025, 0.4318, 0.6902]]}, "structure_after_r2scan": {"lattice_angstrom": [[9.228, 5.328, 0.0], [-9.228, 5.328, 0.0], [0.0, 0.0, 45.108]], "sites_fractional": [["Si", 0.0046, 0.5037, 0.6071], ["Si", 0.1723, 0.8362, 0.6075], ["Si", 0.9962, 0.9972, 0.6101], ["Si", 0.1629, 0.334, 0.6089], ["Si", 0.3346, 0.6678, 0.6071], ["Si", 0.3371, 0.1718, 0.6066], ["Si", 0.5005, 0.502, 0.6063], ["Si", 0.6668, 0.8353, 0.6067], ["Si", 0.5032, 0.0094, 0.6074], ["Si", 0.6701, 0.3411, 0.6076], ["Si", 0.8348, 0.6682, 0.608], ["Si", 0.8341, 0.1757, 0.6077], ["C", 0.1696, 0.6698, 0.5933], ["C", 0.3347, 0.0039, 0.5933], ["C", 0.1654, 0.1672, 0.5957], ["C", 0.3319, 0.4998, 0.5939], ["C", 0.5005, 0.838, 0.5944], ["C", 0.5025, 0.3374, 0.5932], ["C", 0.6685, 0.6691, 0.593], ["C", 0.8337, 0.0049, 0.595], ["C", 0.6681, 0.1726, 0.5932], ["C", 0.8372, 0.5039, 0.5939], ["C", 0.0028, 0.8348, 0.5948], ["C", 0.0015, 0.3364, 0.5931], ["Si", 0.167, 0.667, 0.5516], ["Si", 0.3333, 0.0004, 0.5515], ["Si", 0.1657, 0.1664, 0.5526], ["Si", 0.3324, 0.4994, 0.5518], ["Si", 0.5, 0.8342, 0.552], ["Si", 0.5006, 0.334, 0.5515], ["Si", 0.6671, 0.6668, 0.5515], ["Si", 0.8336, 0.0012, 0.5523], ["Si", 0.6669, 0.1677, 0.5516], ["Si", 0.834, 0.5005, 0.5518], ["Si", 0.0005, 0.8335, 0.5523], ["Si", 0.0002, 0.3337, 0.5516], ["C", 0.1667, 0.5, 0.5379], ["C", 0.3333, 0.8333, 0.5379], ["C", 0.1667, 1.0, 0.5379], ["C", 0.3333, 0.3333, 0.5379], ["C", 0.5, 0.6667, 0.5379], ["C", 0.5, 0.1667, 0.5379], ["C", 0.6667, 0.5, 0.5379], ["C", 0.8333, 0.8333, 0.5379], ["C", 0.6667, 1.0, 0.5379], ["C", 0.8333, 0.3333, 0.5379], ["C", 0.0, 0.6667, 0.5379], ["C", 0.0, 0.1667, 0.5379], ["Si", 0.1667, 0.5, 0.4959], ["Si", 0.3333, 0.8333, 0.4959], ["Si", 0.1667, 1.0, 0.4959], ["Si", 0.3333, 0.3333, 0.4959], ["Si", 0.5, 0.6667, 0.4959], ["Si", 0.5, 0.1667, 0.4959], ["Si", 0.6667, 0.5, 0.4959], ["Si", 0.8333, 0.8333, 0.4959], ["Si", 0.6667, 1.0, 0.4959], ["Si", 0.8333, 0.3333, 0.4959], ["Si", 0.0, 0.6667, 0.4959], ["Si", 0.0, 0.1667, 0.4959], ["C", 0.1667, 0.6667, 0.4819], ["C", 0.3333, 0.0, 0.4819], ["C", 0.1667, 0.1667, 0.4819], ["C", 0.3333, 0.5, 0.4819], ["C", 0.5, 0.8333, 0.4819], ["C", 0.5, 0.3333, 0.4819], ["C", 0.6667, 0.6667, 0.4819], ["C", 0.8333, 0.0, 0.4819], ["C", 0.6667, 0.1667, 0.4819], ["C", 0.8333, 0.5, 0.4819], ["C", 0.0, 0.8333, 0.4819], ["C", 0.0, 0.3333, 0.4819], ["Si", 0.1667, 0.6667, 0.4401], ["Si", 0.3333, 0.0, 0.4401], ["Si", 0.1667, 0.1667, 0.4401], ["Si", 0.3333, 0.5, 0.4401], ["Si", 0.5, 0.8333, 0.4401], ["Si", 0.5, 0.3333, 0.4401], ["Si", 0.6667, 0.6667, 0.4401], ["Si", 0.8333, 0.0, 0.4401], ["Si", 0.6667, 0.1667, 0.4401], ["Si", 0.8333, 0.5, 0.4401], ["Si", 0.0, 0.8333, 0.4401], ["Si", 0.0, 0.3333, 0.4401], ["C", 1.0, 0.5, 0.4262], ["C", 0.1667, 0.8333, 0.4262], ["C", 0.0, 0.0, 0.4262], ["C", 0.1667, 0.3333, 0.4262], ["C", 0.3333, 0.6667, 0.4262], ["C", 0.3333, 0.1667, 0.4262], ["C", 0.5, 0.5, 0.4262], ["C", 0.6667, 0.8333, 0.4262], ["C", 0.5, 1.0, 0.4262], ["C", 0.6667, 0.3333, 0.4262], ["C", 0.8333, 0.6667, 0.4262], ["C", 0.8333, 0.1667, 0.4262], ["Si", 1.0, 0.5, 0.3843], ["Si", 0.1667, 0.8333, 0.3843], ["Si", 0.0, 0.0, 0.3843], ["Si", 0.1667, 0.3333, 0.3843], ["Si", 0.3333, 0.6667, 0.3843], ["Si", 0.3333, 0.1667, 0.3843], ["Si", 0.5, 0.5, 0.3843], ["Si", 0.6667, 0.8333, 0.3843], ["Si", 0.5, 1.0, 0.3843], ["Si", 0.6667, 0.3333, 0.3843], ["Si", 0.8333, 0.6667, 0.3843], ["Si", 0.8333, 0.1667, 0.3843], ["C", 0.1667, 0.6667, 0.3703], ["C", 0.3333, 0.0, 0.3703], ["C", 0.1667, 0.1667, 0.3703], ["C", 0.3333, 0.5, 0.3703], ["C", 0.5, 0.8333, 0.3703], ["C", 0.5, 0.3333, 0.3703], ["C", 0.6667, 0.6667, 0.3703], ["C", 0.8333, 0.0, 0.3703], ["C", 0.6667, 0.1667, 0.3703], ["C", 0.8333, 0.5, 0.3703], ["C", 0.0, 0.8333, 0.3703], ["C", 0.0, 0.3333, 0.3703], ["H", 0.1667, 0.6667, 0.3465], ["H", 0.3333, 0.0, 0.3465], ["H", 0.1667, 0.1667, 0.3465], ["H", 0.3333, 0.5, 0.3465], ["H", 0.5, 0.8333, 0.3465], ["H", 0.5, 0.3333, 0.3465], ["H", 0.6667, 0.6667, 0.3465], ["H", 0.8333, 0.0, 0.3465], ["H", 0.6667, 0.1667, 0.3465], ["H", 0.8333, 0.5, 0.3465], ["H", 0.0, 0.8333, 0.3465], ["H", 0.0, 0.3333, 0.3465], ["Si", 0.0005, 0.4948, 0.9998], ["Si", 0.1616, 0.8194, 0.9971], ["Si", 0.9987, 0.9945, 0.0019], ["Si", 0.1661, 0.3254, 0.9992], ["Si", 0.3304, 0.6623, 0.0016], ["Si", 0.3359, 0.1638, 0.9994], ["Si", 0.4979, 0.4992, 0.0011], ["Si", 0.6702, 0.836, 0.0014], ["Si", 0.5012, 0.9965, 0.9985], ["Si", 0.6605, 0.33, 0.9992], ["Si", 0.8277, 0.6646, 0.9998], ["Si", 0.8338, 0.1681, 0.9989], ["C", 0.1636, 0.6608, 0.015], ["C", 0.3313, 0.9936, 0.0114], ["C", 0.168, 0.1609, 0.0139], ["C", 0.3297, 0.4948, 0.0139], ["C", 0.5003, 0.8312, 0.0137], ["C", 0.4971, 0.3305, 0.0144], ["C", 0.6653, 0.6668, 0.015], ["C", 0.8358, 0.0027, 0.0145], ["C", 0.6655, 0.1651, 0.0131], ["C", 0.8316, 0.4972, 0.0119], ["C", 0.9985, 0.8272, 0.0133], ["C", 0.0008, 0.33, 0.0135], ["Si", 0.1656, 0.6656, 0.056], ["Si", 0.3327, 0.9985, 0.0546], ["Si", 0.1674, 0.1658, 0.0558], ["Si", 0.3321, 0.4986, 0.0557], ["Si", 0.5002, 0.8332, 0.0557], ["Si", 0.4991, 0.3322, 0.0558], ["Si", 0.6665, 0.667, 0.0562], ["Si", 0.8339, 0.0011, 0.056], ["Si", 0.6663, 0.1664, 0.0552], ["Si", 0.833, 0.4996, 0.055], ["Si", 0.9999, 0.8316, 0.0554], ["Si", 0.0004, 0.3328, 0.0555], ["C", 0.1667, 0.5, 0.0697], ["C", 0.3333, 0.8333, 0.0697], ["C", 0.1667, 1.0, 0.0697], ["C", 0.3333, 0.3333, 0.0697], ["C", 0.5, 0.6667, 0.0697], ["C", 0.5, 0.1667, 0.0697], ["C", 0.6667, 0.5, 0.0697], ["C", 0.8333, 0.8333, 0.0697], ["C", 0.6667, 1.0, 0.0697], ["C", 0.8333, 0.3333, 0.0697], ["C", 0.0, 0.6667, 0.0697], ["C", 0.0, 0.1667, 0.0697], ["Si", 0.1667, 0.5, 0.1116], ["Si", 0.3333, 0.8333, 0.1116], ["Si", 0.1667, 1.0, 0.1116], ["Si", 0.3333, 0.3333, 0.1116], ["Si", 0.5, 0.6667, 0.1116], ["Si", 0.5, 0.1667, 0.1116], ["Si", 0.6667, 0.5, 0.1116], ["Si", 0.8333, 0.8333, 0.1116], ["Si", 0.6667, 1.0, 0.1116], ["Si", 0.8333, 0.3333, 0.1116], ["Si", 0.0, 0.6667, 0.1116], ["Si", 0.0, 0.1667, 0.1116], ["C", 0.1667, 0.6667, 0.1256], ["C", 0.3333, 0.0, 0.1256], ["C", 0.1667, 0.1667, 0.1256], ["C", 0.3333, 0.5, 0.1256], ["C", 0.5, 0.8333, 0.1256], ["C", 0.5, 0.3333, 0.1256], ["C", 0.6667, 0.6667, 0.1256], ["C", 0.8333, 0.0, 0.1256], ["C", 0.6667, 0.1667, 0.1256], ["C", 0.8333, 0.5, 0.1256], ["C", 0.0, 0.8333, 0.1256], ["C", 0.0, 0.3333, 0.1256], ["Si", 0.1667, 0.6667, 0.1675], ["Si", 0.3333, 0.0, 0.1675], ["Si", 0.1667, 0.1667, 0.1675], ["Si", 0.3333, 0.5, 0.1675], ["Si", 0.5, 0.8333, 0.1675], ["Si", 0.5, 0.3333, 0.1675], ["Si", 0.6667, 0.6667, 0.1675], ["Si", 0.8333, 0.0, 0.1675], ["Si", 0.6667, 0.1667, 0.1675], ["Si", 0.8333, 0.5, 0.1675], ["Si", 0.0, 0.8333, 0.1675], ["Si", 0.0, 0.3333, 0.1675], ["C", 1.0, 0.5, 0.1813], ["C", 0.1667, 0.8333, 0.1813], ["C", 0.0, 0.0, 0.1813], ["C", 0.1667, 0.3333, 0.1813], ["C", 0.3333, 0.6667, 0.1813], ["C", 0.3333, 0.1667, 0.1813], ["C", 0.5, 0.5, 0.1813], ["C", 0.6667, 0.8333, 0.1813], ["C", 0.5, 1.0, 0.1813], ["C", 0.6667, 0.3333, 0.1813], ["C", 0.8333, 0.6667, 0.1813], ["C", 0.8333, 0.1667, 0.1813], ["Si", 1.0, 0.5, 0.2233], ["Si", 0.1667, 0.8333, 0.2233], ["Si", 0.0, 0.0, 0.2233], ["Si", 0.1667, 0.3333, 0.2233], ["Si", 0.3333, 0.6667, 0.2233], ["Si", 0.3333, 0.1667, 0.2233], ["Si", 0.5, 0.5, 0.2233], ["Si", 0.6667, 0.8333, 0.2233], ["Si", 0.5, 1.0, 0.2233], ["Si", 0.6667, 0.3333, 0.2233], ["Si", 0.8333, 0.6667, 0.2233], ["Si", 0.8333, 0.1667, 0.2233], ["C", 0.1667, 0.6667, 0.2373], ["C", 0.3333, 0.0, 0.2373], ["C", 0.1667, 0.1667, 0.2373], ["C", 0.3333, 0.5, 0.2373], ["C", 0.5, 0.8333, 0.2373], ["C", 0.5, 0.3333, 0.2373], ["C", 0.6667, 0.6667, 0.2373], ["C", 0.8333, 0.0, 0.2373], ["C", 0.6667, 0.1667, 0.2373], ["C", 0.8333, 0.5, 0.2373], ["C", 0.0, 0.8333, 0.2373], ["C", 0.0, 0.3333, 0.2373], ["H", 0.1667, 0.6667, 0.261], ["H", 0.3333, 0.0, 0.261], ["H", 0.1667, 0.1667, 0.261], ["H", 0.3333, 0.5, 0.261], ["H", 0.5, 0.8333, 0.261], ["H", 0.5, 0.3333, 0.261], ["H", 0.6667, 0.6667, 0.261], ["H", 0.8333, 0.0, 0.261], ["H", 0.6667, 0.1667, 0.261], ["H", 0.8333, 0.5, 0.261], ["H", 0.0, 0.8333, 0.261], ["H", 0.0, 0.3333, 0.261], ["O", 0.2791, 0.0943, 0.6912], ["Be", 0.4777, 0.6965, 0.8569], ["O", 0.9899, 0.8113, 0.8709], ["Be", 0.7831, 0.5346, 0.8011], ["Be", 0.9921, 0.3529, 0.7253], ["Be", 0.8388, 0.8419, 0.9525], ["O", 0.9185, 0.6479, 0.8224], ["O", 0.3119, 0.6613, 0.9662], ["Al", 0.4687, 0.8434, 0.7653], ["O", 0.5258, 0.6065, 0.8292], ["O", 0.8279, 0.5097, 0.6987], ["Be", 0.6864, 0.2056, 0.9008], ["O", 0.0494, 0.483, 0.8639], ["O", 0.7922, 0.641, 0.778], ["O", 0.1479, 0.6114, 0.804], ["Be", 0.2388, 0.9208, 0.773], ["Be", 0.5171, 0.7232, 0.8128], ["Be", 0.3573, 0.6626, 0.9342], ["O", 0.544, 0.1958, 0.7375], ["O", 0.6102, 0.5469, 0.9146], ["O", 0.507, 0.5067, 0.9657], ["O", 0.3208, 0.5913, 0.8673], ["O", 0.6644, 0.1859, 0.6904], ["O", 0.767, 0.2152, 0.863], ["Be", 0.2783, 0.2361, 0.8608], ["Al", 0.172, 0.2518, 0.7557], ["O", 0.4503, 0.3384, 0.8623], ["Be", 0.9845, 0.3433, 0.6585], ["O", 0.2594, 0.0185, 0.7473], ["Al", 0.5438, 0.0545, 0.7151], ["Be", 0.8981, 0.3587, 0.8772], ["Al", 0.7035, 0.5167, 0.671], ["O", 0.9701, 0.9706, 0.6455], ["O", 0.9208, 0.0526, 0.8762], ["Be", 0.914, 0.7726, 0.7957], ["O", 0.9979, 0.9846, 0.9648], ["O", 0.0363, 0.6123, 0.7467], ["Be", 0.1562, 0.639, 0.9502], ["O", 0.6723, 0.0465, 0.9067], ["O", 0.4688, 0.7103, 0.6957], ["O", 0.2093, 0.592, 0.9187], ["O", 0.0189, 0.8225, 0.7057], ["O", 0.5713, 0.9313, 0.7346], ["O", 0.0565, 0.0977, 0.7307], ["O", 0.2027, 0.8333, 0.6442], ["O", 0.7185, 0.534, 0.8636], ["O", 0.5286, 0.1092, 0.8277], ["O", 0.1146, 0.0833, 0.9112], ["O", 0.1924, 0.3024, 0.8728], ["Al", 0.1481, 0.566, 0.765], ["Al", 0.636, 0.7227, 0.906], ["O", 0.5107, 0.043, 0.6436], ["O", 0.6771, 0.669, 0.6839], ["Al", 0.3807, 0.2761, 0.6768], ["O", 0.3859, 0.9259, 0.6961], ["O", 0.0129, 0.4871, 0.9627], ["Al", 0.1401, 0.996, 0.7174], ["O", 0.1149, 0.3883, 0.7513], ["Be", 0.0602, 0.1905, 0.892], ["Al", 0.174, 0.4572, 0.8898], ["Be", 0.0891, 0.7238, 0.8126], ["O", 0.3521, 0.1714, 0.643], ["O", 0.7027, 0.8669, 0.965], ["Al", 0.6366, 0.7528, 0.7151], ["Be", 0.446, 0.4344, 0.7226], ["Al", 0.5024, 0.6582, 0.6612], ["Al", 0.3361, 0.9966, 0.6644], ["O", 0.4984, 0.5039, 0.643], ["O", 0.1618, 0.659, 0.6918], ["O", 0.6578, 0.8164, 0.6432], ["O", 0.3517, 0.2991, 0.7433], ["Al", 0.8628, 0.9996, 0.7333], ["Al", 0.5895, 0.4036, 0.8913], ["Be", 0.1423, 0.9017, 0.856], ["Al", 0.8218, 0.8404, 0.667], ["O", 0.036, 0.3022, 0.9108], ["O", 0.8011, 0.6754, 0.9634], ["Al", 0.9633, 0.9332, 0.8941], ["O", 0.1032, 0.8651, 0.7939], ["O", 0.3197, 0.6947, 0.7476], ["Be", 0.6967, 0.6632, 0.7566], ["Al", 0.1576, 0.1393, 0.9481], ["O", 0.6315, 0.4035, 0.8093], ["Al", 0.7727, 0.9603, 0.7967], ["O", 0.3707, 0.9111, 0.7851], ["O", 0.6763, 0.3498, 0.6443], ["O", 0.8314, 0.2127, 0.6436], ["O", 0.135, 0.3289, 0.6451], ["O", 0.7682, 0.8206, 0.7456], ["Be", 0.3928, 0.1782, 0.7437], ["Al", 0.5675, 0.4729, 0.8373], ["Be", 0.1728, 0.3576, 0.6797], ["O", 0.1607, 0.2935, 0.9636], ["Be", 0.6153, 0.2506, 0.8082], ["O", 0.8177, 0.8342, 0.9179], ["Be", 0.8754, 0.6595, 0.8559], ["O", 0.1909, 0.0611, 0.8451], ["Al", 0.0941, 0.0306, 0.8107], ["O", 0.5919, 0.8169, 0.7864], ["O", 0.3357, 0.6616, 0.6441], ["O", 0.6297, 0.8036, 0.8722], ["O", 0.8254, 0.6639, 0.6445], ["O", 0.5138, 0.7604, 0.9247], ["O", 0.1463, 0.7781, 0.9622], ["Be", 0.7137, 0.1539, 0.8299], ["Al", 0.2059, 0.6222, 0.8433], ["Be", 0.6457, 0.5504, 0.9494], ["O", 0.7296, 0.0155, 0.8298], ["O", 0.032, 0.346, 0.6924], ["O", 0.8345, 0.0851, 0.7659], ["O", 0.427, 0.7768, 0.8306], ["O", 0.6377, 0.3299, 0.9633], ["O", 0.8356, 0.1803, 0.9624], ["Al", 0.3351, 0.7466, 0.7087], ["O", 0.3358, 0.1658, 0.961], ["Al", 0.4008, 0.9265, 0.8242], ["O", 0.5582, 0.5818, 0.737], ["Be", 0.5072, 0.2271, 0.944], ["Be", 0.1722, 0.6567, 0.6573], ["Al", 0.9321, 0.3304, 0.938], ["Be", 0.6749, 0.196, 0.6566], ["Be", 0.8075, 0.2202, 0.7682], ["O", 0.9025, 0.9089, 0.8061], ["O", 0.516, 0.997, 0.9622], ["O", 0.7893, 0.933, 0.6973], ["Al", 0.7416, 0.0147, 0.8709], ["Al", 0.6159, 0.9427, 0.9403], ["O", 0.0302, 0.5103, 0.6436], ["O", 0.3192, 0.3891, 0.6918], ["O", 0.8307, 0.3549, 0.9091], ["O", 0.214, 0.8146, 0.8417], ["Al", 0.0047, 0.6524, 0.7112], ["O", 0.551, 0.241, 0.9097], ["O", 0.8371, 0.3069, 0.738], ["O", 0.1559, 0.1841, 0.7908], ["O", 0.7507, 0.2434, 0.798], ["Al", 0.706, 0.333, 0.7156], ["O", 0.5541, 0.376, 0.6943]]}, "definitions": "The barrier for holes is the channel's valence edge less the insulator's, and that for electrons is the insulator's conduction edge less the channel's. By our own rule, the glass's valence edge passes over one filled level for every 20 anions, which in oxides usually puts it 0.2 to 0.7 eV under the highest, and with nitrogen can put it further. Its conduction edge passes over up to as many empty levels that are spread over fewer than ten atoms.", "run_times": ["r²SCAN and HSE06 on the channel's crystal (8 atoms): 8 s on 16 vCPUs (Intel Xeon).", "melt, quench and vibrations of the glass with PET-MAD, 6 runs (135 atoms): 2,128 to 3,064 s each on 4 vCPUs (AMD EPYC).", "r²SCAN relaxation of the glass in the DFT code, 6 runs (135 atoms): 170 to 282 s each on 16 vCPUs (AMD EPYC, Intel Xeon).", "levels of the glass in the DFT code, once with HSE06 and twice with dielectric-dependent PBE0, 6 runs (135 atoms): 142 to 281 s each on 16 vCPUs (AMD EPYC, Intel Xeon).", "melt and quench of the insulator on the channel with PET-MAD, 10 runs (306 atoms): 1,136 to 3,053 s each on 16 vCPUs (AMD EPYC, Intel Xeon).", "r²SCAN relaxation of the stack in the DFT code, 10 runs (402 atoms): 158 to 465 s each on 16 vCPUs (Intel Xeon)."]}